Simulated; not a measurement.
{"formula": "Sr4CuRh2O9", "space_group": "C2", "property": "magnetic ground state among collinear orders", "method": {"name": "r²SCAN+U (U = 3 eV on Cu)", "program": "dft", "known_error": "It can choose the wrong order, or give one to a crystal that really has none, and on three antiferromagnets of divalent Cu in our tests, r²SCAN with a U made the strongest coupling 1.3 to 1.9 times the measured one. Its competing phases and elements may have used any of our builds. Put on one zero, their energies agreed within 0.13 meV per atom in nine of ten, but about one magnetic run in fifty ended in another state."}, "notes": ["The moments are spins alone, and a site's is that within a sphere whose radius is about 0.4 of its atom's shortest bond. That holds only a third to three quarters of a 4d or 5d ion's spin.", "A label such as Cu1 counts that element's sites, in the structure's order."], "caution": "Some of these results are doubtful; see the notes after them.", "values": {"magnetic_order": "ferromagnetic", "kind_of_order_is_decided_in_this_method": false, "net_moment_μB_per_formula_unit": 3.0, "magnetisation_T": 0.16, "site_moments_μB": {"Cu1": 0.63, "Cu2": 0.64, "Rh1": 0.55, "Rh2": 0.45, "Rh3": 0.59, "O1": 0.08, "O2": 0.12, "O3": 0.13, "O4": 0.13, "O5": 0.05, "O6": 0.08, "O7": 0.12, "O8": 0.16, "O9": 0.08, "O10": 0.18, "O11": 0.08, "O12": 0.14, "O13": 0.12, "O14": 0.05}, "spin_polarisation_at_fermi_level_percent": -100, "whole_band_gap_of_the_insulating_spin_eV": 2.63, "list_of_orders": [{"order": "parallel spins", "energy_meV_per_magnetic_atom": 0}, {"order": "spins opposed in none of the Rh1–Rh1 pairs at 2.60 Å, half of the Cu2–Rh2 pairs at 2.77 Å, none of the Cu1–Rh1 pairs at 2.80 Å and half of the Cu2–Rh2 pairs at 5.16 Å", "energy_meV_per_magnetic_atom": 2.1}, {"order": "spins opposed in none of the Rh1–Rh1 pairs at 2.60 Å, none of the Cu2–Rh2 pairs at 2.77 Å, none of the Cu1–Rh1 pairs at 2.80 Å and all of the Cu2–Rh2 pairs at 5.16 Å", "energy_meV_per_magnetic_atom": 2.3}, {"order": "Cu opposed to Rh (spins opposed in none of the Rh1–Rh1 pairs at 2.60 Å, all of the Cu2–Rh2 pairs at 2.77 Å, all of the Cu1–Rh1 pairs at 2.80 Å and all of the Cu2–Rh2 pairs at 5.16 Å)", "energy_meV_per_magnetic_atom": 8.0}, {"order": "spins opposed in all of the Rh1–Rh1 pairs at 2.60 Å, none of the Cu2–Rh2 pairs at 2.77 Å, half of the Cu1–Rh1 pairs at 2.80 Å and none of the Cu2–Rh2 pairs at 5.16 Å", "energy_meV_per_magnetic_atom": 23}]}, "structure": {"cell": {"a": 16.674, "b": 9.691, "c": 8.045, "beta": 90.63}, "sites": [["Sr", "2a", 0, 0, 0], ["Sr", "2b", 0, 0.0288, 0.5], ["Sr", "4c", 0.0142, 0.6777, 0.2508], ["Sr", "4c", 0.1512, 0.1723, 0.2495], ["Sr", "4c", 0.1629, 0.2055, 0.7591], ["Sr", "4c", 0.1663, 0.5156, 0.4969], ["Sr", "4c", 0.1854, 0.5285, 0.0082], ["Cu", "2a", 0, 0.4184, 0], ["Cu", "4c", 0.1691, 0.7922, 0.7667], ["Rh", "4c", 0.0007, 0.3529, 0.6613], ["Rh", "4c", 0.166, 0.8544, 0.1021], ["Rh", "4c", 0.1671, 0.8613, 0.4269], ["O", "2b", 0, 0.5181, 0.5], ["O", "4c", 0.005, 0.1792, 0.7818], ["O", "4c", 0.0803, 0.4308, 0.1849], ["O", "4c", 0.0788, 0.4382, 0.8187], ["O", "4c", 0.0793, 0.919, 0.2609], ["O", "4c", 0.082, 0.2826, 0.5011], ["O", "4c", 0.0908, 0.756, 0.9493], ["O", "4c", 0.0929, 0.7706, 0.5791], ["O", "4c", 0.1561, 0.0236, 0.9702], ["O", "4c", 0.1602, 0.0316, 0.5398], ["O", "4c", 0.1776, 0.6899, 0.2681], ["O", "4c", 0.2482, 0.7989, 0.5894], ["O", "4c", 0.2503, 0.782, 0.9502], ["O", "4c", 0.2455, 0.9466, 0.2617]], "relaxed_in": "r²SCAN+U (U = 3 eV on Cu)", "starting_structure": "a guess, made by putting other elements into another crystal's structure, and relaxing or resizing it with learned potentials"}, "ground_state": {"method": "r²SCAN+U", "program": "dft", "energy_above_hull_meV_per_atom": 0}, "notes_on_the_results": {"notes": ["By their coarse meshes of k-points, the list's energies can be several meV off.", "The polarisation is averaged over about 0.1 eV, and is negative since it favours the minority spin.", "The magnetic order is undecided, since the lowest states are too close to rank with confidence. One of them has opposed spins and no net moment, and the values are for another.", "This is the lowest state found from 63 collinear starts. The list's distances and energies, per Cu or Rh atom, are from rougher runs with fewer k-points, on the structure relaxed from parallel spins. With the two compared states relaxed and with the full k-points, the best other state (spins opposed in none of the Rh1–Rh1 pairs at 2.60 Å, none of Cu2–Rh2 at 2.77 Å, none of Cu1–Rh1 at 2.80 Å and all of Cu2–Rh2 at 5.16 Å) lies 2.1 meV per Cu or Rh atom higher. The list leaves out further states, from +3.8 up.", "The electrons with a U may settle in several states, and this is the lowest that a search found in this cell.", "The ground state's Fermi level lies about 0.6 eV below a gap of about 0.8 eV, with 6 holes between them for every 48 atoms. It is a half-metal, with its gap in the majority spin.", "The crystal comes out as a metal with its U, which suits insulators: a U favours moments, and an order of charges or orbitals that would open a gap can be missed.", "The ground state leaves out spin–orbit coupling, which is strong on Rh, and can change or remove the moments, and with them the order and any gap."]}}